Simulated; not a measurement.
{"formula": "Ba5RhSb2", "space_group": "Pbam", "property": "Mössbauer parameters", "of": {"nucleus": "121Sb"}, "method": {"name": "r²SCAN+rVV10", "program": "dft", "known_error": "In our tests its isomer shifts missed 16 measured ones by 0.5 mm/s on average, and its quadrupole couplings missed 83 measured ones of various elements, three of them Sb's, by 10% in the median."}, "notes": ["The parameters are for atoms at rest. Velocities are for the γ ray of 37.13 keV. The coupling is eQVzz, for the ground level's tabulated quadrupole moment Q of −543 mb (Stone, IAEA, INDC(NDS)-0833, 2021).", "The isomer shift is against InSb, from the density at the nucleus by a straight line that is fitted to the measured shifts of 16 sites. In our tests that line put InSb itself at +0.47 mm/s, and not at zero. How well it ranks similar crystals hasn't been tested.", "Spin–orbit coupling is left out, which can move the gradients at and beside Sb. In our tests it moved some heavy elements' by next to nothing, and Bi's in Bi₂Se₃ by over half."], "values": {"sites": {"Sb": {"isomer_shift_mm_per_s": 1.18, "quadrupole_coupling_mm_per_s": -2.14, "Vzz_1e21_V_per_m2": 4.89, "asymmetry": 0.09, "Vzz_axis": "at 87° to its shortest bond (to Ba)"}}}, "structure": {"cell": {"a": 8.861, "b": 13.639, "c": 5.084}, "sites": [["Ba", "2a", 0, 0, 0], ["Ba", "4g", 0.1373, 0.303, 0], ["Ba", "4h", 0.1864, 0.5739, 0.5], ["Rh", "2c", 0, 0.5, 0], ["Sb", "4h", 0.0738, 0.8301, 0.5]], "relaxed_in": "r²SCAN+rVV10", "starting_structure": "a guess, made by putting other elements into another crystal's structure, and relaxing or resizing it with learned potentials"}, "ground_state": {"method": "r²SCAN+rVV10", "program": "dft", "energy_above_hull_meV_per_atom": 0, "magnetic_order": "none"}, "notes_on_the_results": {"notes": ["By Löwdin's projections, Sb's valence shell holds 1.52 s and 3.95 p electrons, of which the p orbital along the axis of Vzz holds 1.30 electrons, and the two across it 1.32 each on average. These counts move charge from anions to cations, so they compare only between sites with like neighbours, and to about 0.03 electron. In our tests an imbalance of under 0.2 electron followed the gradient poorly. In a few test crystals an s electron was worth about −19 mm/s of shift, and a p electron +1."]}, "run_times": {"this_property": ["r²SCAN+rVV10 single point with electric field gradients, 2 runs (16 atoms): 24 s (144 k-points) and 39 s (336 k-points) on 16 vCPUs (AMD EPYC).", "r²SCAN+rVV10 single point (16 atoms, 144 k-points): 39 s on 16 vCPUs (AMD EPYC).", "Together these used 27 vCPU-minutes."]}}